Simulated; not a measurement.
{"formula": "ZnSe2O5", "space_group": "Pbcn", "property": "relaxed structure and formation energy", "method": {"name": "r²SCAN", "program": "dft", "known_error": "On oxides and halides in our tests, it missed measured formation enthalpies by 0.07 eV per atom and volumes by 1% on average. Its competing phases and elements may have used any of our builds. Put on one zero, their energies agreed within 0.13 meV per atom in nine of ten, but about one magnetic run in fifty ended in another state."}, "notes": ["A learned potential took the relaxation's first steps, and DFT finished it. No distortion of lower symmetry was looked for, except any that an order of spins or orbitals brings, so the crystal may be unstable against one.", "The hull is built from a list of measured and predicted phases of these elements, in the same method. Most of those were relaxed by a learned potential and then loosely by DFT, which in a few left the potential's cell as it was.", "A label such as O1 counts that element's sites, in the structure's order.", "The formation energy is relative to hcp Zn, trigonal Se and O₂ molecules.", "The gap in r²SCAN is typically 20 to 30% too narrow, by our tests."], "structure": {"cell": {"a": 6.801, "b": 10.436, "c": 6.055}, "sites": [["Zn", "4c", 0, 0.0597, 0.25], ["Se", "8d", 0.1319, 0.3453, 0.0296], ["O", "4c", 0, 0.4309, 0.25], ["O", "8d", 0.1579, 0.0668, 0.5448], ["O", "8d", 0.1951, 0.2097, 0.1569]], "relaxed_in": "r²SCAN", "before_relaxation": {"source": "a calculated one from the Materials Project", "space_group": "Pbcn", "cell": {"a": 6.8, "b": 10.43, "c": 6.056}, "sites": [["Zn", "4c", 0, 0.0593, 0.25], ["Se", "8d", 0.132, 0.3452, 0.0302], ["O", "4c", 0, 0.4316, 0.25], ["O", "8d", 0.1575, 0.0664, 0.5454], ["O", "8d", 0.1964, 0.2099, 0.1606]]}}, "values": {"formation_energy_eV_per_atom": -1.016, "energy_above_hull_meV_per_atom": 0, "cohesive_energy_eV_per_atom": 3.61, "band_gap_eV": 3.51, "gap_is_direct": true, "least_direct_gap_eV": 3.51, "density_g_per_cm3": 4.69, "volume_Å3_per_atom": 13.43, "magnetic_order": "none", "dimensions_of_bonding": 3, "is_polar": false, "nearest_neighbours_Å": {"Se–O": 1.67, "Zn–O": 2.08}, "neighbours": {"Zn": "6 O (2 at 2.08, 2 at 2.11 and 2 at 2.13 Å) [ZnO₆ octahedron, angles 77 to 105°]", "Se": "3 O (1 at 1.67, 1 at 1.70 and 1 at 1.84 Å) [SeO₃ trigonal pyramid]", "O1": "2 Se at 1.84 Å (122° apart)", "O2": "1 Se at 1.70 Å and 2 Zn at 2.08 and 2.11 Å", "O3": "1 Se at 1.67 Å and 1 Zn at 2.13 Å (Se–O–Zn 126°)"}, "shortest_distances_of_other_pairs_Å": {"Zn–Zn": 3.27}, "lowest_mixture_of_other_formulas": [{"formula": "ZnSeO3", "space_group": "Pbca", "share_of_atoms": 0.625, "formation_energy_eV_per_atom": -1.193, "structure_is_from": "the Materials Project"}, {"formula": "SeO2", "space_group": "P4_2/mbc", "share_of_atoms": 0.375, "formation_energy_eV_per_atom": -0.705, "structure_is_from": "the Materials Project"}], "energy_above_that_mixture_meV_per_atom": -6}, "measured": ["Measured: formation enthalpy -1.151 eV/atom (298 K, approximate, derived from dissolution enthalpy, acid solution calorimetry).", "Measured: formation enthalpy -888.3 kJ/mol, or -1.151 eV/atom (298 K, approximate, derived from dissolution enthalpy, acid solution calorimetry).", "Measured: formation enthalpy -888.3 kJ/mol (single crystal, 298.15 K, solution calorimetry)."], "notes_on_the_results": {"notes": ["Through its 6 O, Zn shares edges with 2 Zn, and corners with 6 Se. Through its 3 O, Se shares corners with 3 Zn and 1 Se (Se–O–Se 122°).", "Another structure of this formula, one built by analogy with a form of CdSe₂O₅, in space group C2/c, lies 7 meV per atom above the crystal.", "The relaxed crystal is itself among the listed phases, one from the Materials Project, and the Materials Project or the COD lists a sample in its space group.", "No moments survive from a start with parallel spins.", "The band gap is direct, at Γ."]}, "run_times": {"relaxation_and_ground_state": ["The learned potential PET-MAD, first guess at the structure, which DFT may not use (32 atoms): 19 s on 4 vCPUs (Intel Xeon).", "r²SCAN single point (32 atoms, 24 k-points, spin-polarised): 34 s on 4 vCPUs (AMD EPYC).", "r²SCAN single point (32 atoms, 90 k-points): 11 s on 16 vCPUs (AMD EPYC).", "r²SCAN relaxation (32 atoms, 24 k-points, 7 steps): 12 s on 16 vCPUs (AMD EPYC).", "r²SCAN single point with band energies (32 atoms, 24 k-points, bands at 57 k-points): 16 s on 16 vCPUs (AMD EPYC).", "r²SCAN single point with band energies (32 atoms, 24 k-points, bands at 4 k-points): 18 s on 4 vCPUs (AMD EPYC).", "Together these used 15 vCPU-minutes."]}}